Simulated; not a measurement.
{"guest": "Pd", "face": "Al₃Ta(110)", "about": "Pd in place of Ta, from the face inwards. That bears on whether it gathers at the face of a growing film of Al3Ta, or is buried in it. The face was cut from the crystal with a = 3.85, c = 8.55 Å, with Al outermost.", "method": "Plane-wave PAW DFT in VASP 6.6.1, with its usual datasets at 450 eV. rev-vdW-DF2 made the structures, from the proposals of the learned potential PET-MAD. RPBE, BEEF-vdW and r²SCAN+rVV10 are single points on those, with all lengths scaled to each one's own lattice. The face is an ideal one, in a small cell with no other defect, and energies are electronic unless they say otherwise. The slab is Al42Ta12, 10.8 Å thick with its lowest 18 atoms held, in a cell of 0.70 nm² by 24.4 Å. Its k-mesh is 3×3 for structures and 4×4 shifted for energies, which are extrapolated from a Gaussian smearing of 0.2 eV, and have a dipole correction. The slab's runs have no spin, and each state was tested for a magnet from one start in rev-vdW-DF2. Against rev-vdW-DF2's, lengths are +0.9% in RPBE, +0.2% in BEEF-vdW, -0.5% in r²SCAN+rVV10. The guest is counted from solid Pd, and the atom that it replaces from solid Ta, which needn't be in equilibrium with this compound.", "search": "One Ta atom was replaced in each of 2 of its planes. At each site, PET-MAD relaxed 32 starts up to 1.5 Å off the site, and DFT the lowest one or two that stayed within 2.4 Å of it and left the other atoms on theirs. Any structure in which whole planes of the film had slid was set aside, even if lower, since these values are for the unfaulted film. The guest may be lower between the atoms, on top of the face, or where a neighbour has filled the site, none of which is sought here, and nor is any barrier.", "known_errors": ["Our check against measurements, mostly quoted ones, had only lone atoms in pure metals, with no halogen and only two on a lattice site. It added the interstitials' zero-point energies. For the deepest H's energy against the enthalpy of solution in the bulk, in 14 cases (H), rev-vdW-DF2 was off by a mean 0.11 eV (24% of their mean size), and by 21% in the changes between them, which met our mark. The first figure is 42% in RPBE, 52% in BEEF-vdW and 23% in r²SCAN+rVV10. For the face's state against the deepest, beside the enthalpy of segregation, in 15 cases (C, S, Si and H), rev-vdW-DF2 was off by a mean 0.29 eV (23% of their mean size), and by 56% in the changes between them, which missed our mark. The first figure is 25% in RPBE, 25% in BEEF-vdW and 30% in r²SCAN+rVV10. Those on a lattice site were off by 0.70 eV (50%) and 0.75 eV (79%), against measurements that we had marked beforehand as weak.", "In random samples, the differences between a case's states and tops moved by a mean 0.01 eV (1% of their mean size) and at most 0.10 eV, in 174 cases, with two more k-points each way in rev-vdW-DF2. Lone atoms' formation energies then moved by a mean 0.01 eV (1% of their mean size) and at most 0.14 eV, in 171 cases. The Bader charges' grid wasn't tested.", "Our DFT code, a second code with its own datasets, differed on the energies between states and tops by a mean 0.02 eV (1% of their mean size) and at most 0.14 eV, in 122 cases, and in r²SCAN+rVV10 by a mean 0.02 eV (1% of their mean size) and at most 0.15 eV, in 122 cases. It didn't repeat the formation energies.", "On lattice sites, a larger slab moved those differences in rev-vdW-DF2 by a mean 0.11 eV (13% of their mean size) and at most 0.53 eV, in 18 cases, and the formation energies by a mean 0.09 eV (5% of their mean size) and at most 0.59 eV, in 20 cases.", "Between the atoms, a larger slab moved those differences in rev-vdW-DF2 by a mean 0.08 eV (4% of their mean size) and at most 0.37 eV, in 9 cases, and the formation energies by a mean 0.05 eV (4% of their mean size) and at most 0.20 eV, in 9 cases.", "With three times the starts, on the same potential, 1 of 119 states and 1 of 15 tops were new or over 0.05 eV lower."], "sites": [{"site_under_the_outermost_atoms_Å": 1.3, "the_guest_lies": "in the site", "formation_energy_eV": {"rev-vdW-DF2": 0.05, "RPBE": 0.11, "BEEF-vdW": 0.13, "r²SCAN+rVV10": 0.31, "range": "0.26 eV, 173% of their mean size", "signs": "agree"}, "energy_over_that_at_4.0_Å_eV": {"rev-vdW-DF2": 0.06, "RPBE": 0.15, "BEEF-vdW": 0.07, "r²SCAN+rVV10": 0.03, "range": "0.12 eV, of values near zero", "signs": "too near zero to tell"}, "in_rev-vdW-DF2": {"move_off_the_site_Å": 0.15, "height_over_the_clean_face's_outermost_atoms_Å": -1.41, "nearest_neighbours_Å": {"Al": [2.52, 2.7, 2.7, 2.82, 2.82, 2.82, 2.82, 3.01, 3.01, 3.01, 3.02]}, "bader_charge_e": -1.62, "largest_move_of_a_film_atom_Å": 0.16, "it_and_its_neighbours_Å": "Pd 0.00 0.00 -1.41; Al 0.00 0.00 -3.93; Al 0.00 -2.67 -1.04; Al 0.00 2.67 -1.04; Al 2.14 -1.39 -2.61; Al -2.14 -1.39 -2.61; Al -2.14 1.39 -2.61; Al 2.14 1.39 -2.61; Al 2.21 -1.33 0.14; Al -2.21 -1.33 0.14; Al 2.21 1.34 0.14; Al -2.21 1.34 0.14"}}, {"site_under_the_outermost_atoms_Å": 4.0, "the_guest_lies": "in the site", "formation_energy_eV": {"rev-vdW-DF2": -0.02, "RPBE": -0.04, "BEEF-vdW": 0.07, "r²SCAN+rVV10": 0.28, "range": "0.32 eV, 312% of their mean size", "signs": "differ"}, "in_rev-vdW-DF2": {"move_off_the_site_Å": 0.39, "height_over_the_clean_face's_outermost_atoms_Å": -3.58, "nearest_neighbours_Å": {"Al": [2.67, 2.68, 2.69, 2.73, 2.73, 2.74, 2.74, 3.01, 3.09, 3.09, 3.1, 3.1]}, "bader_charge_e": -1.71, "largest_move_of_a_film_atom_Å": 0.16, "it_and_its_neighbours_Å": "Pd 0.00 0.00 -3.58; Al 0.00 2.64 -3.96; Al 0.00 -2.65 -3.96; Al 0.00 -0.01 -0.90; Al 2.15 1.37 -2.59; Al -2.15 1.37 -2.59; Al 2.15 -1.38 -2.59; Al -2.15 -1.38 -2.59; Al 0.00 -0.01 -6.60; Al 2.13 1.37 -5.35; Al -2.13 1.37 -5.35; Al 2.13 -1.38 -5.35; Al -2.13 -1.38 -5.35"}}], "run_times": ["rev-vdW-DF2 single points on a crystal at several volumes in VASP, 3 runs (1 to 4 atoms): 374 to 444 s each on 16 vCPUs (AMD EPYC).", "RPBE single points on a crystal at several volumes in VASP, 3 runs (1 to 4 atoms): 25 to 73 s each on 16 vCPUs (AMD EPYC).", "BEEF-vdW single points on a crystal at several volumes in VASP, 3 runs (1 to 4 atoms): 225 to 571 s each on 16 vCPUs (AMD EPYC, Intel Xeon).", "r²SCAN+rVV10 single points on a crystal at several volumes in VASP, 3 runs (1 to 4 atoms): 84 to 232 s each on 16 vCPUs (AMD EPYC).", "a search with the learned potential PET-MAD, 3 runs (54 atoms): 43 to 53 s each on 16 vCPUs (AMD EPYC).", "rev-vdW-DF2 relaxation of a slab in VASP, with the learned potential PET-MAD choosing the steps, 5 runs (54 atoms): 358 to 497 s each on 16 vCPUs (AMD EPYC, Intel Xeon).", "rev-vdW-DF2 single point on a slab in VASP, with Bader's charges by critic2, 3 runs (54 atoms): 331 to 491 s each on 16 vCPUs (AMD EPYC, Intel Xeon).", "RPBE, BEEF-vdW and r²SCAN+rVV10 single points on a slab in VASP, 3 runs (54 atoms): 1,260 to 2,403 s each on 16 vCPUs (AMD EPYC).", "rev-vdW-DF2 test for spin in VASP, 3 runs (54 atoms): 821 to 919 s each on 16 vCPUs (AMD EPYC)."]}